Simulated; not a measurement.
{"formula": "Ag2SbAsSe4", "space_group": "Imma", "property": "orbital make-up of the electronic states", "method": {"name": "r²SCAN, with Löwdin's projections of the states", "program": "our DFT code", "known_error": "In our tests on 61 crystals, our DFT code and VASP agreed within 0.05 eV on a centre and 1 point on a share nine times in ten, but another choice of orbitals often changes a share by 10 to 60% of itself, and typically moves a centre by 0.1 eV, or by 0.3 for an early metal's d and 0.7 for a metal's p."}, "notes": ["Our DFT code projects the states on free atoms' orbitals, made orthogonal by Löwdin's method, and our own script averages over energy, so counts and shares are approximate.", "A shell's centre is the mean energy of the middle 80% of its filled states, over all its element's atoms, and its marks are the means around their 10% and 90% points. Its count includes its share of the bonds, so a formally empty shell has one too.", "Energies are from the Fermi level, and states are counted down to −12 eV, or −17 for Sb 5s, Sb 5p, As 4s, As 4p and Se 4p. A shell may have gaps between its marks, so its centre is a mean and needn't be a level. Weight in a distant band can pull a mark far out, and the centre too.", "Densities of states are of both spins, and are converged to about 5%, except beside narrow peaks and in dips. Those at the Fermi level are averaged over about 0.1 eV, so beside a steep edge they take in its tail.", "The rest of the states lies in shells that aren't named, such as most elements' outer s, or in no orbital, as between the atoms. Most metals' empty p shells aren't projected on, so their neighbours' counts and shares take in part of that weight.", "These states are calculated without spin–orbit coupling, which would split Sb 5p and Se 4p.", "The remaining notes are on the crystal's structure and ground state.", "r²SCAN puts Cu's and Ag's filled d levels too high, so such a compound's gap is typically 0.6 to 1.1 eV too narrow, and can close."], "structure": {"cell": {"a": 7.935, "b": 8.087, "c": 11.296}, "sites": [["Ag", "4a", 0, 0, 0], ["Ag", "4c", 0.25, 0.25, 0.25], ["Sb", "4b", 0, 0, 0.5], ["As", "4d", 0.25, 0.25, 0.75], ["Se", "8h", 0, 0.0113, 0.7529], ["Se", "8i", 0.2449, 0.25, 0.9953]], "relaxed_in": "r²SCAN", "starting_structure": "a calculated one from the Alexandria database"}, "values": {"filled_shells": {"Ag 4d": {"electrons_per_atom": 9.8, "centre_eV": -4.17, "lower_mark_eV": -5.1, "upper_mark_eV": -2.8}, "Sb 5s": {"electrons_per_atom": 1.9, "centre_eV": -8.83, "lower_mark_eV": -13.1, "upper_mark_eV": -1.6}, "Sb 5p": {"electrons_per_atom": 2.5, "centre_eV": null, "lower_mark_eV": null, "upper_mark_eV": -1.9}, "As 4s": {"electrons_per_atom": 2.0, "centre_eV": -10.88, "lower_mark_eV": -14.8, "upper_mark_eV": -3.2}, "As 4p": {"electrons_per_atom": 2.7, "centre_eV": null, "lower_mark_eV": null, "upper_mark_eV": -2.2}, "Se 4p": {"electrons_per_atom": 4.5, "centre_eV": -3.53, "lower_mark_eV": -6.4, "upper_mark_eV": -1.2}}, "states_at_the_fermi_level_per_eV_per_atom": 0.084, "mean_states_per_eV_per_atom_in_ranges_from_the_fermi_level": {"−1.5 to 0 eV": 0.35, "−0.3 to 0 eV": 0.15, "0 to 0.3 eV": 0.075, "0 to 1.5 eV": 0.33}, "shares_at_the_fermi_level_percent": {"Se 4p": 41, "As 4p": 23, "Ag 4d": 7, "Sb 5s": 7, "Sb 5p": 3, "the rest": 19}, "states_at_the_fermi_level_per_eV_per_atom_of_its_element": {"Ag 4d": 0.023, "Sb 5s": 0.046, "Sb 5p": 0.02, "As 4s": 0.003, "As 4p": 0.16, "Se 4p": 0.068}}, "ground_state": {"method": "r²SCAN", "program": "our DFT code", "energy_above_hull_meV_per_atom": 61, "magnetic_order": "none"}, "notes_on_the_results": {"notes": ["Part of Sb 5p lies far down, among the s bands, which pull its lower mark down to −11.9 eV, and can pull its centre too, which comes out at −4.86 eV, so neither is given as a value.", "Part of As 4p lies far down, among the s bands, which pull its lower mark down to −10.5 eV, and can pull its centre too, which comes out at −4.64 eV, so neither is given as a value.", "Within 1.5 eV of the Fermi level the density of states, per eV and atom and averaged over about 0.1 eV, is highest (0.65) at the lower end of that range. Within 1.5 eV of the Fermi level it is lowest (0.059) at +0.05 eV."]}, "run_times": {"this_property": ["Our DFT code, r²SCAN single point with density of states (16 atoms, 6×6×6 k-mesh, 10×10×10 k-mesh for the density of states): 59 s on 16 vCPUs (AMD EPYC)."]}}